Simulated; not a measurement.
{"series": "Guests put into the same voids of amorphous Ru₅₀Zr₅₀, in which only the guest changes", "guest": "Bi", "host": "amorphous Ru₅₀Zr₅₀", "what": "One extra Bi atom, put in turn into each cell's roomiest void and the roomiest that lies 4.5 Å or more from that, and the lowest way that was found out of the place in which it comes to rest. That can be the site of a host atom, which it has pushed away. These are single hops, often uphill or with neighbours moving too, and not a path across the film.", "method": "Plane-wave PAW DFT in our DFT code, in neutral cells at the host's own lattice, with a Gaussian smearing of 0.1 eV and no vibrational terms. r²SCAN relaxed the atoms to about 0.025 eV/Å, and ran climbing-image elastic bands to 0.06, at the one k-point (¼, ¼, ¼) and without the program's default test that a top has only one unstable direction. Its energies are single points with a search for lower electronic states, on a shifted 2×2×2 mesh, with a smooth cutoff centred on 510 eV, and are extrapolated to no smearing. PBEsol and RPBE have the same structures, scaled to the host's volume in that functional, with no relaxation or search of their own, so a very low barrier can come out negative. They start from r²SCAN's state, or for a foreign guest from V to Ni afresh, with a moment on it.", "search": "The learned potential PET-MAD-S 1.6 let the guest fall, up to six times, to any lower state that it found within 2 Å or behind a barrier under 0.3 eV. It then pulled it in up to 16 directions until it rested in a well 2 Å or more away, and relaxed up to six of those paths. r²SCAN ran up to four of the lowest. From r²SCAN's start, another learned potential then made bands to up to 32 points around the guest, and r²SCAN ran up to three of the lowest. Where r²SCAN met a lower start, both searches proposed again from there, for up to six rounds in all. r²SCAN's lowest band from the last start that moves the guest 1.8 Å or more is given, with any that ends in a well preferred.", "definitions": "The solution energy is the cell's with the guest, less the host's and that of an atom of the guest's element. Where the host relaxed to a lower state once the guest was taken out, that state is the reference (host_settled_by_eV). The barrier is the path's top over its start, and the top over the element is the sum of those two. Any settling of the glass along the path counts in its top and end. An element's reference is its crystal, relaxed in each functional: rhombohedral Bi. A rate is (kT/h) exp(−barrier/kT), with that prefactor assumed, for a guest that is already at the start. It ignores the hop back, and so is no rate of diffusion. Neighbours lie within 0.45 Å of the sum of the two covalent radii. Charges and volumes are Bader's, and are null where the program warned of unstable basins at or beside the guest, and for Be, whose charges proved erratic. Moments are Hirshfeld's, and in a host that is otherwise no magnet a small one on the cell alone may be an artefact. atoms_near lists those within 3.6 Å of the guest, by their x, y and z from it in Å. band is at the one k-point, and gives each image's distance of the guest from its start in Å, and its energy in eV. Of the other bands, an unfinished one was usually stopped as too high, so its top is no saddle, and one to no well ends under 0.05 eV below its top. band's_warnings are the program's own codes. estimated_change_at_a_relaxed_volume_eV comes from the pressures and the bulk modulus, and isn't included in any value.", "lab_check": "This missed its check. In 16 scored cases in glasses of metals alone, the main method's mean barrier was on average 48% from the measured activation energy of diffusion (Hahn et al., 1987; Dörner and Mehrer, 1991; Sharma et al., 1994; Faupel et al., 2003; Rigoni et al., 2024), and too low in all, where our mark was 20%. So these single hops' barriers and rates shouldn't be taken for those of long-range diffusion. Changes between guests in one glass were off by a mean of 0.18 eV, or 65% of their measured size, and 8 of the 8 over 0.3 eV had the right sign. Ag's mean barrier in CuZr was 32% over a doubtful measurement that we had set aside beforehand. No solution energy was checked.", "known_errors": "Sites differ, so in nitrides and carbides a case's mean solution energy has a standard error of about 0.24 eV (34% of its typical size), and its mean barrier one of 0.23 eV (18%). In other hosts those are 0.16 eV (26%) and 0.18 eV (16%). A missed path leaves a barrier too high, and a missed site leaves a solution energy too high and usually its barrier too low. A settling of the glass that no run exposed counts as binding, and leaves a solution energy too low. The later rounds of the search lowered the first round's top by over 0.1 eV in 161 of 791 voids. In 5% of hops the motion across the top is chiefly the host's, so the barrier of the guest's own step may differ. In 15 cases, a search twice as hard from another seed moved 90 solution energies by a mean of 0.24 eV (31% of their mean size): 22 down and 14 up by over 0.1 eV, and at worst by 2.0. It moved 88 barriers by a mean of 0.29 eV (22% of their mean size): 22 down and 24 up by over 0.1 eV, and at worst by 2.5. It moved those 15 cases' mean barriers by a mean of 0.16 eV (12% of their mean size). Going from the one k-point to the mesh moved 1309 barriers of voids and vacancies by a mean of 0.05 eV (5% of their mean size), and a 3×3×3 mesh then moved 16 voids' barriers by a mean of 0.02 eV (1% of their mean size). VASP's r²SCAN, on the same structures, differed from 23 barriers by a mean of 0.005 eV (0.5% of their mean size). The test of a top's order left 13 voids' barriers unchanged, 12 of them in metallic glasses. Three more, in trial cells of nitrides, gave no comparison, as the repeat found a lower start. No larger cell was tried.", "the_host": {"cells": "3 periodic cells with no surface, chosen from four or five for a low energy and no strong Bragg peak, though so small a cell can be partly ordered or demixed. Learned potentials quenched them from the melt (NEP89, under 1 GPa, at about 7 and 30 K/ps; PET-MAD-S 1.6 at about 50 K/ps). The learned PET-MAD-S 1.6 annealed each briefly and kept whichever of 570 or more local disturbances, swaps of unlike atoms among them, lowered it, and r²SCAN relaxed it to about zero stress. Such a glass can still settle further, and a deposited film can be more porous, less pure or crystalline.", "atoms_in_a_cell": {"Ru": 50, "Zr": 50}, "in_r²SCAN_without_spin": {"density_g_cm3": 8.82, "one_cell's_rough_bulk_modulus_GPa": 170, "states_at_the_Fermi_level_per_eV_and_atom": 0.71}}, "over_the_voids": {"solution_energy_eV": {"count": 6, "mean": {"r²SCAN": 0.55, "PBEsol": 0.38, "RPBE": 0.64}, "r²SCAN's_range": [0.08, 1.06], "r²SCAN's_standard_error": 0.15, "methods'_agreement_beyond_0.05_eV": {"on_each_member's_sign": {"agree": 5, "disagree": 1}, "on_each_pair's_order": {"agree": 12, "disagree": 0, "too_close_to_tell": 3}}}, "barrier_eV": {"count": 6, "mean": {"r²SCAN": 1.24, "PBEsol": 1.37, "RPBE": 1.21}, "r²SCAN's_range": [0.39, 2.27], "r²SCAN's_standard_error": 0.28, "methods'_agreement_beyond_0.05_eV": {"on_each_member's_sign": {"agree": 6, "disagree": 0}, "on_each_pair's_order": {"agree": 15, "disagree": 0}}}, "top_over_the_element_eV": {"count": 6, "mean": {"r²SCAN": 1.8, "PBEsol": 1.75, "RPBE": 1.85}, "r²SCAN's_range": [1.22, 2.58], "r²SCAN's_standard_error": 0.19, "methods'_agreement_beyond_0.05_eV": {"on_each_member's_sign": {"agree": 6, "disagree": 0}, "on_each_pair's_order": {"agree": 13, "disagree": 0, "too_close_to_tell": 2}}}}, "voids": [{"cell": 1, "took_the_site_of_a_host_atom": "Ru", "solution_energy_eV": {"r²SCAN": 0.08, "PBEsol": -0.15, "RPBE": 0.17}, "barrier_eV": {"r²SCAN": 1.78, "PBEsol": 1.92, "RPBE": 1.71}, "top_over_the_element_eV": {"r²SCAN": 1.86, "PBEsol": 1.77, "RPBE": 1.88}, "end_over_start_eV": {"r²SCAN": 1.33, "PBEsol": 1.52, "RPBE": 1.27}, "log10_of_the_hop's_rate_per_s": {"100 °C": {"r²SCAN": -11.2, "PBEsol": -13.1, "RPBE": -10.2, "spread": 2.9}, "400 °C": {"r²SCAN": -0.2, "PBEsol": -1.3, "RPBE": 0.4, "spread": 1.7}}, "in_r²SCAN": {"start's_distance_from_the_void_Å": 1.8, "at_the_start": {"neighbours": {"Ru": {"count": 4, "shortest_Å": 2.74, "mean_Å": 2.84}, "Zr": {"count": 7, "shortest_Å": 2.97, "mean_Å": 3.11}}, "charge_e": -0.71, "volume_Å³": 25.2, "moment_μB": 0.0, "atoms_near": "Ru -0.14 -2.63 0.75; Ru -2.35 0.88 -1.28; Ru 1.89 -0.95 1.97; Ru -0.71 2.80 0.08; Zr 2.88 0.70 -0.25; Zr 0.74 1.71 2.34; Zr -2.75 0.07 1.28; Zr 0.82 2.08 -2.07; Zr -2.02 -2.08 -1.08; Zr 1.01 -2.18 -1.98; Zr -0.44 -1.23 3.25; Ru 2.68 -2.33 0.01"}, "host_atoms_displaced_over_1_Å_at_the_start": {"Ru": 1}, "rise_in_the_cell's_pressure_on_insertion_GPa": 2.16, "estimated_change_at_a_relaxed_volume_eV": {"solution_energy": -0.16, "barrier": -0.17}, "at_the_top": {"neighbours": {"Ru": {"count": 2, "shortest_Å": 2.71, "mean_Å": 2.8}, "Zr": {"count": 8, "shortest_Å": 2.94, "mean_Å": 3.2}}, "charge_e": -0.86, "volume_Å³": 28.1, "moment_μB": 0.0, "atoms_near": "Ru 0.43 2.45 1.07; Ru -2.80 -0.16 0.66; Zr -0.48 -0.40 -2.87; Zr -1.30 -0.73 2.62; Zr -1.48 -2.68 0.06; Zr 1.84 1.97 -1.47; Zr 3.16 -0.07 0.43; Zr 1.52 -2.79 -0.88; Zr -1.21 2.77 -1.63; Ru 0.63 -2.86 1.80; Ru 2.21 -0.92 -2.54; Zr 1.47 1.02 3.11"}, "moving_most_across_the_top": "Ru, 2.9 Å from the guest", "at_the_end": {"neighbours": {"Ru": {"count": 2, "shortest_Å": 2.76, "mean_Å": 2.89}, "Zr": {"count": 7, "shortest_Å": 2.9, "mean_Å": 3.07}}, "charge_e": -0.97, "volume_Å³": 29.3, "moment_μB": 0.0}, "jump_Å": 2.4, "neighbours_left_behind": 6, "other_atoms_that_moved_over_1_Å": ["Ru 2.7", "Ru 2.0", "Ru 1.4"], "band": [[0.0, 0.0], [0.1, 0.12], [0.3, 0.31], [0.8, 0.64], [1.0, 0.99], [1.2, 1.6], [1.5, 1.74], [1.9, 1.55], [2.0, 1.65], [2.2, 1.47], [2.4, 1.34]], "other_bands'_tops_eV": ["2.66 (unfinished)", "3.20 (unfinished)", "4.31 (unfinished)", "2.90 (unfinished)"], "moved_with_spin": false, "rise_in_the_cell's_pressure_from_start_to_top_GPa": 0.98}}, {"cell": 1, "took_the_site_of_a_host_atom": "Zr", "solution_energy_eV": {"r²SCAN": 0.57, "PBEsol": 0.25, "RPBE": 0.64}, "barrier_eV": {"r²SCAN": 0.94, "PBEsol": 1.09, "RPBE": 0.92}, "top_over_the_element_eV": {"r²SCAN": 1.51, "PBEsol": 1.34, "RPBE": 1.56}, "end_over_start_eV": {"r²SCAN": 0.35, "PBEsol": 0.62, "RPBE": 0.38}, "log10_of_the_hop's_rate_per_s": {"100 °C": {"r²SCAN": 0.2, "PBEsol": -1.8, "RPBE": 0.5, "spread": 2.3}, "400 °C": {"r²SCAN": 6.1, "PBEsol": 5.0, "RPBE": 6.3, "spread": 1.3}}, "in_r²SCAN": {"start's_distance_from_the_void_Å": 2.1, "at_the_start": {"neighbours": {"Ru": {"count": 5, "shortest_Å": 2.79, "mean_Å": 2.89}, "Zr": {"count": 7, "shortest_Å": 3.06, "mean_Å": 3.24}}, "charge_e": -0.41, "volume_Å³": 24.9, "moment_μB": 0.0, "atoms_near": "Ru 1.23 -1.20 -2.19; Ru 1.25 2.42 0.74; Ru -1.59 -2.27 0.65; Ru 0.81 -1.33 2.43; Zr 1.11 -2.85 -0.03; Ru -2.96 0.49 0.74; Zr -0.74 0.88 -2.88; Zr -1.43 2.73 0.41; Zr -0.22 1.16 2.95; Zr 2.73 0.17 1.84; Zr -2.73 -1.20 -1.51"}, "host_atoms_displaced_over_1_Å_at_the_start": {"Zr": 2}, "rise_in_the_cell's_pressure_on_insertion_GPa": 1.87, "estimated_change_at_a_relaxed_volume_eV": {"solution_energy": -0.12, "barrier": -0.14}, "at_the_top": {"neighbours": {"Ru": {"count": 2, "shortest_Å": 2.82, "mean_Å": 2.83}, "Zr": {"count": 9, "shortest_Å": 2.9, "mean_Å": 3.18}}, "charge_e": -1.04, "volume_Å³": 28.7, "moment_μB": 0.0, "atoms_near": "Ru 0.22 2.01 1.96; Ru 0.18 -2.40 -1.51; Zr -0.52 -2.63 1.11; Zr 2.64 1.33 -0.16; Zr -1.90 0.02 -2.29; Zr -0.13 2.95 -0.94; Zr 1.79 -0.45 2.51; Zr -2.41 1.81 1.04; Zr 2.68 -1.97 -0.14; Zr 1.20 -0.10 -3.11"}, "moving_most_across_the_top": "Zr, 2.9 Å from the guest", "at_the_end": {"neighbours": {"Ru": {"count": 4, "shortest_Å": 2.68, "mean_Å": 2.87}, "Zr": {"count": 6, "shortest_Å": 2.88, "mean_Å": 3.05}}, "charge_e": -0.59, "volume_Å³": 24.7, "moment_μB": 0.0}, "jump_Å": 2.65, "neighbours_left_behind": 7, "other_atoms_that_moved_over_1_Å": ["Zr 3.3"], "band": [[0.0, 0.0], [0.2, 0.51], [0.9, 0.86], [1.5, 0.99], [1.9, 0.28], [1.9, 0.45], [2.3, 0.94], [2.7, 0.14], [2.8, 0.15], [2.8, 0.4], [2.6, 0.21]], "band's_warnings": ["neb_end_point"], "other_bands'_tops_eV": ["1.90 (unfinished)"], "moved_with_spin": false, "rise_in_the_cell's_pressure_from_start_to_top_GPa": 0.87}}, {"cell": 2, "took_the_site_of_a_host_atom": "Ru", "solution_energy_eV": {"r²SCAN": 0.31, "PBEsol": 0.29, "RPBE": 0.41}, "barrier_eV": {"r²SCAN": 2.27, "PBEsol": 2.43, "RPBE": 2.21}, "top_over_the_element_eV": {"r²SCAN": 2.58, "PBEsol": 2.73, "RPBE": 2.62}, "end_over_start_eV": {"r²SCAN": 2.13, "PBEsol": 2.24, "RPBE": 2.08}, "log10_of_the_hop's_rate_per_s": {"100 °C": {"r²SCAN": -17.8, "PBEsol": -19.9, "RPBE": -16.9, "spread": 3.0}, "400 °C": {"r²SCAN": -3.9, "PBEsol": -5.1, "RPBE": -3.4, "spread": 1.7}}, "in_r²SCAN": {"start's_distance_from_the_void_Å": 2.0, "at_the_start": {"neighbours": {"Ru": {"count": 3, "shortest_Å": 2.9, "mean_Å": 2.94}, "Zr": {"count": 8, "shortest_Å": 2.91, "mean_Å": 3.12}}, "charge_e": -0.94, "volume_Å³": 27.5, "moment_μB": 0.0, "atoms_near": "Ru -1.49 2.29 -0.96; Zr -1.09 -1.36 2.33; Zr 2.11 2.00 -0.05; Ru -0.38 -1.63 -2.42; Ru -1.60 -2.49 -0.29; Zr 0.13 1.09 -2.78; Zr -2.97 -0.15 -0.35; Zr 2.50 -0.70 -1.85; Zr 1.35 0.55 2.87; Zr 1.03 -3.11 0.25; Zr -2.04 1.98 1.96"}, "host_atoms_displaced_over_1_Å_at_the_start": {"Ru": 3}, "rise_in_the_cell's_pressure_on_insertion_GPa": 2.77, "estimated_change_at_a_relaxed_volume_eV": {"solution_energy": -0.26, "barrier": -0.19}, "at_the_top": {"neighbours": {"Ru": {"count": 3, "shortest_Å": 2.65, "mean_Å": 2.87}, "Zr": {"count": 6, "shortest_Å": 2.85, "mean_Å": 3.05}}, "charge_e": -0.81, "volume_Å³": 28.0, "moment_μB": 0.0, "atoms_near": "Ru -1.84 -1.78 0.68; Zr 0.10 2.16 -1.86; Ru -0.45 -2.12 -2.01; Zr 2.82 0.57 -0.73; Zr 1.05 -2.55 1.16; Ru 1.99 -1.78 -1.41; Zr -2.91 0.82 0.79; Zr 1.31 2.63 1.13; Zr -0.95 -0.36 3.05; Ru -1.57 3.21 0.11"}, "moving_most_across_the_top": "the guest", "at_the_end": {"neighbours": {"Ru": {"count": 4, "shortest_Å": 2.62, "mean_Å": 2.87}, "Zr": {"count": 7, "shortest_Å": 2.8, "mean_Å": 3.21}}, "charge_e": -0.59, "volume_Å³": 26.0, "moment_μB": 0.0}, "jump_Å": 2.07, "neighbours_left_behind": 4, "other_atoms_that_moved_over_1_Å": ["Ru 2.0", "Zr 1.6"], "band": [[0.0, 0.0], [0.1, 0.06], [0.1, 0.03], [0.3, 0.27], [0.5, 0.7], [0.7, 1.88], [1.0, 2.26], [1.4, 2.34], [1.8, 2.27], [2.0, 2.13], [2.1, 2.11]], "other_bands'_tops_eV": ["2.60", "4.60 (unfinished)"], "proposed_paths_that_gave_no_band": 1, "moved_with_spin": false, "rise_in_the_cell's_pressure_from_start_to_top_GPa": 0.88}}, {"cell": 2, "solution_energy_eV": {"r²SCAN": 0.83, "PBEsol": 0.73, "RPBE": 0.89}, "barrier_eV": {"r²SCAN": 0.39, "PBEsol": 0.43, "RPBE": 0.38}, "top_over_the_element_eV": {"r²SCAN": 1.22, "PBEsol": 1.16, "RPBE": 1.27}, "end_over_start_eV": {"r²SCAN": 0.16, "PBEsol": 0.25, "RPBE": 0.19}, "log10_of_the_hop's_rate_per_s": {"100 °C": {"r²SCAN": 7.7, "PBEsol": 7.0, "RPBE": 7.8, "spread": 0.8}, "400 °C": {"r²SCAN": 10.2, "PBEsol": 9.9, "RPBE": 10.3, "spread": 0.4}}, "in_r²SCAN": {"start's_distance_from_the_void_Å": 1.5, "at_the_start": {"neighbours": {"Ru": {"count": 4, "shortest_Å": 2.86, "mean_Å": 2.9}, "Zr": {"count": 7, "shortest_Å": 2.91, "mean_Å": 3.16}}, "charge_e": -0.8, "volume_Å³": 26.9, "moment_μB": 0.0, "atoms_near": "Ru -0.07 -1.22 2.59; Ru -2.70 -0.72 -0.63; Zr 1.40 -2.52 -0.35; Ru 1.48 1.13 2.24; Zr -1.72 1.70 1.63; Ru 0.83 2.81 0.51; Zr -0.32 -0.49 -3.08; Zr 0.16 2.39 -2.04; Zr 2.86 1.20 -0.66; Zr -1.79 -2.54 0.98; Zr 2.75 -1.15 2.00"}, "host_atoms_displaced_over_1_Å_at_the_start": {"Zr": 1}, "rise_in_the_cell's_pressure_on_insertion_GPa": 2.59, "estimated_change_at_a_relaxed_volume_eV": {"solution_energy": -0.22, "barrier": -0.05}, "at_the_top": {"neighbours": {"Ru": {"count": 1, "shortest_Å": 2.69, "mean_Å": 2.69}, "Zr": {"count": 8, "shortest_Å": 2.9, "mean_Å": 3.09}}, "charge_e": -1.1, "volume_Å³": 29.3, "moment_μB": 0.0, "atoms_near": "Ru -2.67 -0.28 0.05; Zr 2.48 -1.45 0.36; Zr 1.11 -0.13 -2.74; Zr -1.80 2.19 -0.90; Zr -0.57 -2.34 1.74; Zr -0.06 1.87 2.37; Zr 0.02 -2.95 -1.43; Zr 1.58 2.64 -1.27; Zr -1.88 -0.44 -2.71; Ru 1.24 -0.90 3.10"}, "moving_most_across_the_top": "the guest", "at_the_end": {"neighbours": {"Ru": {"count": 1, "shortest_Å": 2.7, "mean_Å": 2.7}, "Zr": {"count": 9, "shortest_Å": 2.89, "mean_Å": 3.14}}, "charge_e": -1.23, "volume_Å³": 30.4, "moment_μB": 0.0}, "jump_Å": 2.53, "neighbours_left_behind": 6, "other_atoms_that_moved_over_1_Å": ["Ru 2.3", "Zr 1.8", "Zr 1.3", "Ru 1.1"], "band": [[0.0, 0.0], [0.2, 0.14], [0.4, 0.18], [0.7, 0.38], [1.1, 0.49], [1.5, 0.5], [1.8, 0.44], [2.1, 0.3], [2.4, 0.2], [2.5, 0.17]], "other_bands'_tops_eV": ["0.94", "1.17", "1.24 (unfinished)", "1.41 (unfinished)", "1.71 (unfinished)"], "moved_with_spin": false, "rise_in_the_cell's_pressure_from_start_to_top_GPa": 0.29}}, {"cell": 3, "solution_energy_eV": {"r²SCAN": 0.46, "PBEsol": 0.26, "RPBE": 0.61}, "barrier_eV": {"r²SCAN": 1.26, "PBEsol": 1.46, "RPBE": 1.24}, "top_over_the_element_eV": {"r²SCAN": 1.72, "PBEsol": 1.72, "RPBE": 1.85}, "end_over_start_eV": {"r²SCAN": 0.62, "PBEsol": 0.71, "RPBE": 0.64}, "log10_of_the_hop's_rate_per_s": {"100 °C": {"r²SCAN": -4.2, "PBEsol": -6.8, "RPBE": -3.9, "spread": 2.9}, "400 °C": {"r²SCAN": 3.7, "PBEsol": 2.2, "RPBE": 3.9, "spread": 1.7}}, "in_r²SCAN": {"start's_distance_from_the_void_Å": 0.8, "at_the_start": {"neighbours": {"Ru": {"count": 2, "shortest_Å": 2.75, "mean_Å": 2.88}, "Zr": {"count": 8, "shortest_Å": 2.83, "mean_Å": 3.07}}, "charge_e": -1.1, "volume_Å³": 28.2, "moment_μB": 0.0, "atoms_near": "Ru 1.81 0.59 1.99; Zr -1.94 -1.84 0.91; Zr 0.28 2.77 -0.83; Zr -2.55 0.72 -1.36; Ru -1.55 -1.80 -1.84; Zr 2.94 0.58 -0.62; Zr 1.15 -2.19 1.83; Zr 0.33 -0.11 -3.10; Zr -2.17 1.96 1.51; Zr 0.94 -2.82 -1.44"}, "host_atoms_displaced_over_1_Å_at_the_start": {"Ru": 8, "Zr": 4}, "rise_in_the_cell's_pressure_on_insertion_GPa": 1.84, "estimated_change_at_a_relaxed_volume_eV": {"solution_energy": -0.12, "barrier": -0.11}, "at_the_top": {"neighbours": {"Ru": {"count": 2, "shortest_Å": 2.76, "mean_Å": 2.81}, "Zr": {"count": 6, "shortest_Å": 2.89, "mean_Å": 3.07}}, "charge_e": -0.91, "volume_Å³": 29.7, "moment_μB": 0.0, "atoms_near": "Ru 2.61 -0.20 0.85; Ru 0.62 2.21 1.70; Zr -0.99 -2.70 -0.29; Zr 1.13 1.98 -1.83; Zr 0.58 -0.29 2.88; Zr -1.63 -0.24 -2.47; Zr -1.78 2.46 0.46"}, "moving_most_across_the_top": "Zr, 3.1 Å from the guest", "at_the_end": {"neighbours": {"Ru": {"count": 4, "shortest_Å": 2.78, "mean_Å": 2.94}, "Zr": {"count": 7, "shortest_Å": 2.99, "mean_Å": 3.12}}, "charge_e": -0.8, "volume_Å³": 27.1, "moment_μB": 0.0}, "jump_Å": 2.98, "neighbours_left_behind": 6, "other_atoms_that_moved_over_1_Å": ["Zr 2.3"], "band": [[0.0, 0.0], [0.3, 0.16], [0.8, 0.52], [1.1, 1.04], [1.6, 1.28], [1.8, 1.24], [2.1, 1.1], [2.4, 0.93], [2.6, 0.8], [2.9, 0.71], [3.0, 0.69]], "other_bands'_tops_eV": ["1.28", "1.28", "3.47 (unfinished)"], "moved_with_spin": false, "rise_in_the_cell's_pressure_from_start_to_top_GPa": 0.76}}, {"cell": 3, "solution_energy_eV": {"r²SCAN": 1.06, "PBEsol": 0.87, "RPBE": 1.14}, "barrier_eV": {"r²SCAN": 0.83, "PBEsol": 0.91, "RPBE": 0.81}, "top_over_the_element_eV": {"r²SCAN": 1.89, "PBEsol": 1.78, "RPBE": 1.94}, "end_over_start_eV": {"r²SCAN": -0.24, "PBEsol": -0.31, "RPBE": -0.25}, "log10_of_the_hop's_rate_per_s": {"100 °C": {"r²SCAN": 1.7, "PBEsol": 0.6, "RPBE": 2.0, "spread": 1.4}, "400 °C": {"r²SCAN": 6.9, "PBEsol": 6.3, "RPBE": 7.1, "spread": 0.8}}, "in_r²SCAN": {"start's_distance_from_the_void_Å": 1.3, "at_the_start": {"neighbours": {"Ru": {"count": 4, "shortest_Å": 2.78, "mean_Å": 2.9}, "Zr": {"count": 6, "shortest_Å": 2.85, "mean_Å": 3.04}}, "charge_e": -0.78, "volume_Å³": 26.2, "moment_μB": 0.0, "atoms_near": "Ru -0.39 -2.72 -0.41; Ru -2.06 -0.89 -1.67; Ru -2.52 1.28 0.32; Zr -0.91 1.92 -1.91; Zr 0.12 1.06 2.69; Zr 2.53 0.63 -1.31; Zr 1.80 -2.01 1.22; Zr -2.22 -1.47 1.59; Ru 2.42 1.45 1.42; Zr 0.16 -0.93 -3.35; Ru 1.55 3.02 -1.10"}, "host_atoms_displaced_over_1_Å_at_the_start": {"Zr": 1}, "rise_in_the_cell's_pressure_on_insertion_GPa": 2.15, "estimated_change_at_a_relaxed_volume_eV": {"solution_energy": -0.16, "barrier": -0.08}, "at_the_top": {"neighbours": {"Ru": {"count": 3, "shortest_Å": 2.7, "mean_Å": 2.94}, "Zr": {"count": 6, "shortest_Å": 2.82, "mean_Å": 3.0}}, "charge_e": -0.92, "volume_Å³": 27.9, "moment_μB": 0.0, "atoms_near": "Ru -2.44 0.91 0.71; Ru 2.31 1.39 -0.64; Zr -0.56 2.19 -1.68; Zr 2.49 -0.32 1.48; Zr -0.34 -2.32 1.78; Zr -2.53 -1.29 -1.07; Zr 1.54 -2.26 -1.32; Zr -0.62 0.55 3.13; Ru -1.00 2.94 1.26"}, "moving_most_across_the_top": "the guest", "at_the_end": {"neighbours": {"Ru": {"count": 3, "shortest_Å": 2.62, "mean_Å": 2.69}, "Zr": {"count": 7, "shortest_Å": 2.83, "mean_Å": 3.17}}, "charge_e": -0.75, "volume_Å³": 26.2, "moment_μB": 0.0}, "jump_Å": 3.65, "neighbours_left_behind": 8, "other_atoms_that_moved_over_1_Å": ["Zr 2.4"], "band": [[0.0, 0.0], [0.6, 0.31], [0.3, 0.29], [0.5, 0.35], [1.6, 0.62], [2.5, 0.87], [3.0, 0.48], [3.0, 0.71], [3.7, 0.46], [3.8, 0.01], [3.6, -0.28]], "other_bands'_tops_eV": ["1.42", "1.45", "2.75 (unfinished)", "1.30 (unfinished)"], "moved_with_spin": false, "rise_in_the_cell's_pressure_from_start_to_top_GPa": 0.51}}], "run_times": ["a search for paths on the learned potential PET-MAD-S 1.6 (101 atoms): 2,580 s on 16 vCPUs (Intel Xeon).", "r²SCAN relaxations and elastic bands in our DFT code, for a guest in a void, 15 runs (101 atoms): 48 to 142 s each on one H100.", "searches for saddles and their ends with a learned potential, and not DFT, 7 runs (101 atoms): 9 to 69 s each on one shared H100.", "searches for lower electronic states, and single points in r²SCAN, PBEsol and RPBE, in our DFT code, 7 runs (100 to 101 atoms): 48 to 133 s each on one H100.", "a search for paths on the learned potential PET-MAD-S 1.6, 3 runs (101 atoms): 1,298 to 2,517 s each on 4 vCPUs (AMD EPYC, Intel Xeon).", "r²SCAN relaxation of an element's crystal in our DFT code (2 atoms): 18 s on 8 vCPUs (AMD EPYC).", "PBEsol relaxation of an element's crystal in our DFT code (2 atoms): 12 s on 8 vCPUs (AMD EPYC).", "RPBE relaxation of an element's crystal in our DFT code (2 atoms): 13 s on 8 vCPUs (AMD EPYC).", "searches for lower electronic states, and single points in r²SCAN, PBEsol and RPBE, in our DFT code, 2 runs (100 atoms): 42 to 43 s each on one H200."]}